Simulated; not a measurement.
{"formula": "Ba3CaTe2O9", "space_group": "P-3m1", "property": "electric field gradients and quadrupole couplings", "method": {"name": "r²SCAN", "program": "dft", "known_error": "These runs use's own PAW data, which differ from the ground state's."}, "notes": ["The gradients are for atoms at rest. Vzz is the tensor's principal value of largest size. A coupling is the size of eQVzz/h, for the isotope's tabulated quadrupole moment Q (Stone, IAEA, INDC(NDS)-0833, 2021). A site's number counts its element's sites in the structure's order.", "Spin–orbit coupling is left out, which can move the gradients at and beside Te. In our tests it moved some heavy elements' by next to nothing, and Bi's in Bi₂Se₃ by over half."], "caution": "Some of these results are doubtful; see the notes after them.", "structure": {"cell": {"a": 6.024, "c": 7.321}, "sites": [["Ba", "1a", 0, 0, 0], ["Ba", "2d", "1/3", "2/3", 0.3291], ["Ca", "1b", 0, 0, 0.5], ["Te", "2d", "1/3", "2/3", 0.8274], ["O", "3e", 0.5, 0, 0], ["O", "6i", 0.1793, 0.8207, 0.6778]], "relaxed_in": "r²SCAN", "starting_structure": "a calculated one from the Alexandria database"}, "values": {"sites": {"Ba1": {"Vzz_1e21_V_per_m2": 2.1, "asymmetry": 0.0, "isotope": "137Ba", "quadrupole_coupling_size_MHz": 12.0, "highest_NQR_line_MHz": 6.01}, "Ba2": {"Vzz_1e21_V_per_m2": -1.69, "asymmetry": 0.0, "isotope": "137Ba", "quadrupole_coupling_size_MHz": 9.62, "highest_NQR_line_MHz": 4.81}, "Ca": {"Vzz_1e21_V_per_m2": 0.22, "asymmetry": 0.0, "isotope": "43Ca", "quadrupole_coupling_size_MHz": 0.217, "highest_NQR_line_MHz": 0.047}, "Te": {"Vzz_1e21_V_per_m2": -14.7, "asymmetry": 0.0}, "O1": {"Vzz_1e21_V_per_m2": 13.4, "asymmetry": 0.02, "Vzz_axis": "towards a neighbouring Te", "isotope": "17O", "quadrupole_coupling_size_MHz": 8.3, "highest_NQR_line_MHz": 2.49}, "O2": {"Vzz_1e21_V_per_m2": 8.46, "asymmetry": 0.02, "Vzz_axis": "towards a neighbouring Te", "isotope": "17O", "quadrupole_coupling_size_MHz": 5.24, "highest_NQR_line_MHz": 1.57}}}, "ground_state": {"method": "r²SCAN", "program": "dft", "energy_above_hull_meV_per_atom": 96, "magnetic_order": "none"}, "notes_on_the_results": {"notes": ["By Löwdin's projections in the DFT code, O1's p orbital along the axis of Vzz holds 1.43 electrons, and the two across it 1.79 each on average; O2's p orbital along the axis of Vzz holds 1.51 electrons, and the two across it 1.76 each on average. These counts move charge from anions to cations, so they compare only between sites with like neighbours, and to about 0.03 electron. In our tests such counts followed large changes of a gradient, but not always those of about 10%.", "At Ba1, Ba2, Ca and Te, a coarser mesh of k-points may change the gradient by up to a quarter, or by 0.04 × 10²¹ V/m² where it is small.", "The remaining notes are on the crystal's structure and ground state.", "The ground state's bands, in r²SCAN, touch or overlap only slightly, and that functional can close a real gap."]}, "run_times": {"this_property": ["r²SCAN single point with electric field gradients (15 atoms, 972 k-points): 64 s on 4 vCPUs (Intel Xeon).", "r²SCAN single point with electric field gradients on a coarser k-mesh as a check (15 atoms, 448 k-points): 15 s on 4 vCPUs (Intel Xeon).", "r²SCAN single point (15 atoms, 448 k-points): 9 s on 16 vCPUs (AMD EPYC).", "Together these used 7.7 vCPU-minutes."]}}